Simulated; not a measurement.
{"formula": "GeO", "space_group": "Pca2_1", "property": "point defect", "of": {"defect": "O vacancy"}, "method": {"name": "DD-RSH-CAM supercell at one k-point, with the atoms held where r²SCAN+rVV10 left them after a search in PBEsol, and corrected for its size", "program": "VASP 6.6.1, with our DFT code for the band gap and the permittivities, and pydefect 0.10.1 for the correction", "known_error": "Seven anion vacancies' levels were 0.2 eV from measured ones on average."}, "notes": ["Charges from +2 to −2 were calculated, in a supercell of 64 atoms whose images lie 10.5 Å apart. There, at one mean-value k-point, away from Γ, VASP relaxed 14 defect structures with PBEsol, and then, with r²SCAN+rVV10, the best at each charge that the defect held. A relaxation stops, often at its first step in the second functional, once it is predicted to gain under 4 meV more in the first or 8 meV in the second, and that gain is counted. One that runs out of steps may have up to 50 meV left. The size correction (after Kumagai and Oba) uses a static permittivity of 8.1 to 11.7 by axis.", "Only the nearest neighbours are listed, so longer bonds may be left out.", "In our tests on nine oxides of Zn, Cd or main-group metals, DD-RSH-CAM's gap was always wider than the measured one, by 0.7 eV on average. So this gap may be too wide, and levels may lie nearer one edge or both than is given.", "The remaining notes are on the crystal's structure and ground state.", "The gap in r²SCAN+rVV10 is typically 20 to 30% too narrow, by our tests."], "caution": "Some of these results are doubtful; see the notes after them.", "structure": {"cell": {"a": 5.054, "b": 5.268, "c": 4.739}, "sites": [["Ge", "4a", 0.0372, 0.22, 0], ["O", "4a", 0.1232, 0.0951, 0.369]], "relaxed_in": "r²SCAN+rVV10", "starting_structure": "a guess, made by putting other elements into another crystal's structure, and relaxing or resizing it with learned potentials"}, "values": {"host_band_gap_eV": 3.24, "stable_charges": [2, 1, 0, -2], "transition_levels": [{"charges": "+2/+1", "above_valence_band_eV": 0.26, "below_conduction_band_eV": 2.99}, {"charges": "+1/0", "above_valence_band_eV": 0.81, "below_conduction_band_eV": 2.44}, {"charges": "0/-2", "above_valence_band_eV": 2.19, "below_conduction_band_eV": 1.05}]}, "ground_state": {"method": "r²SCAN+rVV10", "program": "our DFT code", "energy_above_hull_meV_per_atom": 170, "magnetic_order": "none"}, "notes_on_the_results": {"notes": ["VASP then ran DD-RSH-CAM on five of the defect's structures and on the perfect cell, with the atoms held. Those are the states that were stable in r²SCAN or might become so, and the hybrid hasn't tested any other charge. The valence-band top is the perfect cell's highest level, moved by r²SCAN's step from its k-point to the true top, and the gap of 3.2 eV is DD-RSH-CAM's by our DFT code. DD-RSH-CAM's share of exact exchange falls from 100% at short range to 20% at long range, which is the inverse of the crystal's electronic permittivity, and is half way between at 0.4 Å.", "As the Fermi level rises through the gap, the defect's charge goes from +2 to +1, then 0, then −2. (+2/+1) lies 0.26 eV above the valence-band top and 2.99 eV below the conduction-band bottom. (+1/0) lies 0.81 eV above the valence-band top and 2.44 eV below the conduction-band bottom. (0/−2) lies 2.19 eV above the valence-band top and 1.05 eV below the conduction-band bottom. It takes more than one electron at once (negative U), and there the charge −1 lies 0.11 eV higher.", "Counting from the valence-band top, the study from r²SCAN+rVV10's energies, in HSE06's gap of 2.7 eV, has (+1/0) at 0.30 eV; (0/−2) at 1.73 eV. That puts (+1/0) 2.41 eV and (0/−2) 0.98 eV below HSE06's conduction-band bottom.", "At a charge of +2, its 3 nearest Ge (at first 1.92 to 1.95 Å away) move about 0.6 Å outwards. At a charge of +1, with one unpaired electron and 69% of the atoms' spin on three Ge, its 3 nearest Ge (at first 1.92 to 1.95 Å away) move by up to 0.2 Å inwards. At a charge of 0, its 3 nearest Ge (at first 1.92 to 1.95 Å away) move about 0.2 Å inwards. At a charge of −2, one Ge atom nearby moves 1.2 Å, and then has 1 O at 2.26 Å and 2 Ge at 2.62 to 2.69 Å, while one other Ge atom moves 0.6 Å towards the site.", "That near the valence-band top, and at so high a charge, (+2/+1) may not lie in the gap at all, given the error of the correction for the cell's size."]}, "run_times": {"this_property": ["Our DFT code, r²SCAN DFPT permittivity and Born charges with their ground state (8 atoms, 108 k-points, further k-points of its own for the field's response): 10 s on 16 vCPUs (AMD EPYC).", "Our DFT code, RPA@r²SCAN dielectric matrix at one q-point with its ground state (8 atoms, 4 k-points, 1,133 empty bands, 150 eV screening cutoff): 14 s on 16 vCPUs (AMD EPYC).", "Our DFT code, DD-RSH-CAM single point (8 atoms, 5×5×5 k-mesh): 39 s on 16 vCPUs (AMD EPYC).", "Our DFT code, DD-RSH-CAM's screened stand-in single point with band energies (8 atoms, 5×5×5 k-mesh, bands at 2 k-points): 57 s on 16 vCPUs (AMD EPYC).", "Our DFT code, r²SCAN single point, 2 runs (8 atoms): 8 s (96 k-points) and 16 s (300 k-points) on 4 vCPUs (AMD EPYC).", "Our DFT code, r²SCAN single point with band energies, 2 runs (8 atoms, 96 k-points): 10 s (bands at 21 k-points) and 19 s (bands at 114 k-points) on 4 vCPUs (AMD EPYC).", "Our DFT code, HSE06 single point with band energies (8 atoms, 5×5×5 k-mesh, bands at 2 k-points): 34 s on 16 vCPUs (AMD EPYC).", "Our DFT code, r²SCAN single point with band energies (8 atoms, 192 k-points, bands at 4 k-points): 9 s on 4 vCPUs (AMD EPYC).", "Our DFT code, r²SCAN DFPT Γ-point phonons, permittivity and Born charges with their ground state (8 atoms, 108 k-points, further k-points of its own for the field's response): 20 s on 16 vCPUs (AMD EPYC).", "pydefect, finite-size charge corrections, 18 runs: 2 to 3 s each on 4 vCPUs (AMD EPYC), summing to 37 s.", "Its runs, timed or not, include those on the perfect crystal, and the semilocal search for the defect's structures."]}}